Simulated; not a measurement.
{"formula": "CdGaON", "space_group": "Pca2_1", "property": "point defect", "of": {"defect": "Li on Cd's site"}, "method": {"name": "HSE06 supercell at one k-point, with the atoms held where r²SCAN left them after a search in PBEsol, and corrected for its size", "program": "VASP 6.6.1, with our DFT code for the band gap and the permittivities, and pydefect 0.10.1 for the correction"}, "notes": ["Charges from +1 to −1 were calculated, in a supercell of 64 atoms whose images lie 10.5 Å apart. There, at one mean-value k-point, away from Γ, VASP relaxed ten defect structures with PBEsol, and then, with r²SCAN, the best at each charge that the defect held. A relaxation stops, often at its first step in the second functional, once it is predicted to gain under 4 meV more in the first or 8 meV in the second, and that gain is counted. One that runs out of steps may have up to 50 meV left. The size correction (after Kumagai and Oba) uses a static permittivity of 10.1 to 12.8 by axis.", "Only the nearest neighbours are listed, so longer bonds may be left out.", "The remaining notes are on the crystal's structure and ground state.", "The gap of an oxide of Zn, Cd, In or tetravalent Sn in r²SCAN is often half the real one."], "values": {"host_band_gap_eV": 1.65, "stable_charges": [0, -1], "transition_levels": [{"charges": "0/-1", "above_valence_band_eV": 0.84, "below_conduction_band_eV": 0.81}]}, "structure": {"cell": {"a": 5.803, "b": 6.92, "c": 5.347}, "sites": [["Cd", "4a", 0.0711, 0.1448, 0], ["Ga", "4a", 0.0909, 0.6051, 0.0097], ["O", "4a", 0.0479, 0.1516, 0.4268], ["N", "4a", 0.1042, 0.5937, 0.3694]], "relaxed_in": "r²SCAN", "starting_structure": "a calculated one from the Open Quantum Materials Database"}, "ground_state": {"method": "r²SCAN", "program": "our DFT code", "energy_above_hull_meV_per_atom": 51, "magnetic_order": "none"}, "notes_on_the_results": {"notes": ["VASP then ran HSE06 on three of the defect's structures and on the perfect cell, with the atoms held. Those are the states that were stable in r²SCAN or might become so, and the hybrid hasn't tested any other charge. The valence-band top is the perfect cell's highest level, moved by r²SCAN's step from its k-point to the true top, and the gap of 1.7 eV is HSE06's by our DFT code.", "As the Fermi level rises through the gap, the defect's charge goes from 0 to −1. (0/−1) lies 0.84 eV above the valence-band top and 0.81 eV below the conduction-band bottom. No positive state was found to be stable in the gap.", "Counting from the valence-band top, the study from r²SCAN's energies, in the same gap, has (0/−1) at 0.83 eV.", "At a charge of −1, it has 3 O at 2.05 to 2.08 Å and 1 N at 2.15 Å, where Cd had 1 N at 2.19 Å and 3 O at 2.20 to 2.29 Å. At a charge of 0, with one unpaired electron and 78% of the atoms' spin on one N, it has 3 O at 1.95 to 2.01 Å, where Cd had 1 N at 2.19 Å and 3 O at 2.20 to 2.29 Å (of which 1 N is now 2.61 Å away), and lies 0.3 Å off the site."], "on_the_method": {"known_error": "Only two deep acceptors' levels were checked, which were 0.06 and 0.13 eV deeper than measured."}}, "run_times": {"this_property": ["Our DFT code, r²SCAN single point (16 atoms, 48 k-points): 13 s on 4 vCPUs (Intel Xeon 6975P-C).", "Our DFT code, HSE06 single point (16 atoms, 90 k-points): 99 s on 16 vCPUs (AMD EPYC).", "Our DFT code, r²SCAN single point with band energies (16 atoms, 108 k-points, bands at 4 k-points): 3 s on one H100 GPU.", "Our DFT code, r²SCAN DFPT Γ-point phonons, permittivity and Born charges with their ground state (16 atoms, 120 k-points, 1,188-point k-mesh for the density and further k-points of its own for the field's response): 8.2 min on 16 vCPUs (AMD EPYC).", "pydefect, finite-size charge corrections, 14 runs: 2 to 3 s each on 4 vCPUs, summing to 39 s.", "Its runs, timed or not, include those on the perfect crystal, and the semilocal search for the defect's structures."]}}